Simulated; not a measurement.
{"formula": "YCdInCl6", "space_group": "P-31c", "property": "relaxed structure and formation energy", "method": {"name": "r²SCAN+rVV10", "program": "dft"}, "notes": ["A learned potential took the relaxation's first steps, and DFT finished it. No distortion of lower symmetry was looked for, except any that an order of spins or orbitals brings, so the crystal may be unstable against one.", "The hull is built from a list of measured and predicted phases of these elements, in the same method. Most of those were relaxed by a learned potential and then loosely by DFT, which in a few left the potential's cell as it was.", "In our tests the cohesive energies of 22 transition metals missed by 0.4 eV per atom on average, and a compound carries its elements' errors in proportion.", "Through its 6 Cl, Y shares edges with 3 Cd, and corners with 6 In. Through its 6 Cl, Cd shares edges with 3 Y, and corners with 6 In. Through its 6 Cl, In shares corners with 6 Y and 6 Cd.", "Our list of phases has no other structure of this formula, so none was compared.", "The gap of a halide in r²SCAN+rVV10 is typically 25 to 35% too narrow, by our tests."], "values": {"formation_energy_eV_per_atom": -1.875, "energy_above_hull_meV_per_atom": 37, "cohesive_energy_eV_per_atom": 3.67, "band_gap_eV": 3.12, "gap_is_direct": true, "least_direct_gap_eV": 3.12, "density_g_per_cm3": 3.25, "volume_Å3_per_atom": 29.98, "magnetic_order": "none", "dimensions_of_bonding": 3, "is_polar": false, "nearest_neighbours_Å": {"Cd–Cl": 2.63, "Y–Cl": 2.64, "In–Cl": 3.13}, "neighbours": {"Y": "6 Cl at 2.64 Å [YCl₆ octahedron, angles 83 to 98°]", "Cd": "6 Cl at 2.63 Å [CdCl₆ octahedron, angles 83 to 98°]", "In": "6 Cl at 3.13 Å [InCl₆ octahedron]", "Cl": "1 Cd at 2.63 Å, 1 Y at 2.64 Å and 1 In at 3.13 Å"}, "shortest_distances_of_other_pairs_Å": {"Y–Cd": 3.96}, "lowest_mixture_of_other_formulas": [{"formula": "Y2InCl7", "space_group": "Pnma", "share_of_atoms": 0.37, "formation_energy_eV_per_atom": -2.375, "structure_is_from": "the Materials Project"}, {"formula": "CdCl2", "space_group": "R-3m", "share_of_atoms": 0.333, "formation_energy_eV_per_atom": -1.429, "structure_is_from": "the Materials Project"}, {"formula": "YIn2Cl5", "space_group": "Pnma", "share_of_atoms": 0.296, "formation_energy_eV_per_atom": -1.876, "structure_is_by_analogy": true}], "energy_above_that_mixture_meV_per_atom": 37}, "structure": {"cell": {"a": 6.863, "c": 13.23}, "sites": [["Y", "2c", "1/3", "2/3", 0.25], ["Cd", "2d", "2/3", "1/3", 0.25], ["In", "2b", 0, 0, 0], ["Cl", "12i", -0.0012, 0.3739, 0.1354]], "relaxed_in": "r²SCAN+rVV10", "before_relaxation": {"source": "a calculated one from the Alexandria database", "space_group": "P-31c", "cell": {"a": 6.954, "c": 13.896}, "sites": [["Y", "2c", "1/3", "2/3", 0.25], ["Cd", "2d", "2/3", "1/3", 0.25], ["In", "2b", 0, 0, 0], ["Cl", "12i", 0.001, 0.372, 0.1408]]}}, "notes_on_the_results": {"notes": ["The formation energy is relative to hcp Y (ferromagnetic in r²SCAN+rVV10, unlike the real metal; the moments lower that metal by about 40 meV per Y atom), hcp Cd, fcc In and Cl₂ molecules.", "No moments survive from a start with parallel spins.", "The band gap is direct, at Γ."], "on_the_method": {"known_error": "On compounds with a large volume per atom in our tests, it missed measured formation enthalpies by 0.06 eV per atom and volumes by 1.7% on average. Its competing phases and elements may have used any of our builds. Put on one zero, their energies agreed within 0.13 meV per atom in nine of ten, but about one magnetic run in fifty ended in another state."}}, "run_times": {"relaxation_and_ground_state": ["The learned potential PET-MAD, first guess at the structure, which DFT may not use (18 atoms): 9 s on 4 vCPUs (Intel Xeon).", "r²SCAN+rVV10 single point (18 atoms, 32 k-points, spin-polarised): 38 s on 4 vCPUs (Intel Xeon).", "r²SCAN+rVV10 relaxation, 2 runs (18 atoms): 5 s (75 k-points, 2 steps) and 12 s (32 k-points, 7 steps) on 16 vCPUs.", "r²SCAN+rVV10 single point with band energies (18 atoms, 32 k-points, bands at 24 k-points): 10 s on 16 vCPUs (Intel Xeon).", "r²SCAN+rVV10 single point with band energies (18 atoms, 32 k-points, bands at 9 k-points): 11 s on 4 vCPUs (Intel Xeon).", "Together these used 11 vCPU-minutes."]}}